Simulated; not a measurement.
{"material": "amorphous Nb₆₂Bi₃₈ oxide", "nominal_atomic_percent": {"Bi": 12.18, "Nb": 19.87, "O": 67.95}, "how_its_cells_were_made": "The learned potential PET-MAD-S 1.6 cooled 6 melts of about 100 atoms (starting temperature 3600 to 4000 K) at 80 to 87 K/ps, with its pressure corrected to DFT's, to 45% of their starting temperature, and then to 300 K in a few ps. VASP, in r²SCAN+rVV10 without spin, then relaxed each glass's atoms and volume at 0 K. Springs kept the hot anions from pairing. So fast a quench leaves more disorder than a real glass has, and the composition may really crystallise or unmix.", "cell": "Number 3 of 6. One cell's values scatter about the glass's.", "atoms_in_the_cell": {"Bi": 12, "Nb": 20, "O": 68}, "structure": {"method": "A learned potential's quench, last relaxed in r²SCAN+rVV10 by our DFT code.", "cubic_cell_side_angstrom": 11.558, "positions_angstrom": {"Bi": [[7.51, 2.1, 3.99], [4.43, 8.25, 4.13], [9.05, 3.87, 1.35], [6.52, 0.36, 0.88], [5.76, 7.6, 7.99], [9.17, 5.39, 5.99], [1.2, 3.3, 8.43], [11.19, 0.51, 6.75], [10.87, 8.65, 5.85], [4.35, 3.17, 11.01], [1.26, 6.08, 3.13], [1.83, 9.13, 8.76]], "Nb": [[10.63, 8.71, 1.91], [7.6, 10.99, 8.94], [3.65, 3.04, 3.08], [9.68, 8.46, 10.51], [0.57, 10.93, 0.01], [3.4, 0.86, 7.75], [11.29, 6.43, 8.6], [5.81, 4.99, 5.43], [0.83, 2.5, 0.92], [1.45, 11.47, 3.19], [10.26, 1.59, 10.19], [6.53, 2.55, 8.08], [7.87, 7.22, 3.14], [7.12, 10.01, 5.6], [2.68, 6.45, 6.57], [8.59, 4.83, 9.47], [5.11, 5.68, 2.09], [11.45, 3.25, 4.0], [4.54, 0.06, 4.24], [6.54, 6.74, 11.09]], "O": [[8.97, 10.0, 5.71], [4.85, 9.92, 5.39], [7.03, 6.08, 9.18], [10.69, 1.99, 8.43], [3.57, 6.55, 2.21], [9.95, 7.13, 7.07], [0.53, 11.24, 4.72], [8.57, 5.72, 2.35], [10.7, 7.43, 0.65], [8.83, 8.79, 2.44], [8.97, 7.06, 4.61], [5.52, 7.93, 10.08], [11.37, 8.16, 9.52], [3.01, 1.2, 3.41], [9.39, 3.34, 10.45], [7.85, 5.17, 11.3], [0.36, 10.27, 2.05], [4.88, 1.34, 0.22], [6.77, 9.81, 7.49], [8.06, 8.04, 11.27], [2.65, 3.01, 1.3], [3.11, 2.41, 9.02], [5.22, 2.03, 3.89], [10.27, 4.83, 8.24], [10.35, 9.88, 0.14], [0.52, 1.69, 2.92], [7.48, 2.2, 1.87], [2.01, 3.77, 3.74], [8.02, 3.86, 7.91], [0.31, 9.94, 7.32], [10.78, 1.32, 0.54], [4.97, 3.76, 1.74], [7.09, 6.03, 6.37], [3.23, 10.75, 8.44], [0.7, 2.84, 10.63], [2.31, 7.08, 4.75], [6.28, 3.14, 9.8], [5.25, 1.16, 8.21], [9.64, 6.5, 9.84], [8.96, 9.6, 9.18], [7.75, 1.05, 7.82], [11.36, 2.5, 5.63], [5.12, 5.58, 0.07], [2.99, 10.37, 3.64], [11.5, 3.94, 1.75], [1.51, 1.21, 7.35], [4.62, 6.67, 5.81], [0.05, 0.07, 9.93], [2.6, 4.7, 6.83], [3.54, 7.42, 8.0], [8.76, 0.53, 10.2], [1.71, 9.67, 10.98], [6.39, 7.17, 1.49], [9.63, 3.13, 3.51], [6.58, 0.13, 5.05], [6.39, 10.84, 10.18], [1.71, 0.57, 0.97], [11.53, 7.89, 3.3], [0.95, 7.19, 7.13], [5.45, 11.19, 2.63], [6.8, 8.68, 4.3], [5.56, 3.61, 6.74], [3.84, 0.81, 5.93], [6.15, 6.32, 3.71], [4.45, 4.61, 3.97], [1.13, 5.54, 9.29], [11.43, 5.15, 4.49], [7.23, 4.12, 4.55]]}}, "density": {"method": "The volume that VASP's r²SCAN+rVV10 gave after the learned potential's quench.", "known_error": "It was 4% from the measured density (root mean square) in 45 oxide glasses and dense films.", "g_per_cm3": 5.87}, "thermal_conductivity": {"method": "Calculated by the harmonic theory of Allen and Feldman, in r²SCAN+rVV10 without spin, by our plane-wave PAW DFT code. That relaxed the cell's atoms again at its volume, to 0.003 eV/Å, and found its force constants by perturbation theory, at 500 eV and Γ. They were interpolated to 4×4×4 wavevectors, with the long-ranged forces of the Born charges. A mode's diffusivity sums its couplings to the others by the heat flux, and we gave that sum's delta function a Gaussian's standard deviation of 0.98 meV, which is four spacings of the lower half of the modes. The modes have Bose–Einstein statistics, and the structure is frozen at every temperature. Anharmonicity, the long free paths of sound waves, any electrons' heat and a film's interfaces are left out.", "known_error": "It usually reads low, and it failed its check on films. For about 55 bulk oxide glasses at room temperature, it gave a median 0.8 of the measured value, and 0.65 to 1.1 for eight in ten. About a quarter of those were measured as diffusivities, which we multiplied by our own heat capacities. For 19 oxide and nitride films the median was 0.8 too, but that range was 0.5 to 1.6, and it predicted the changes between one laboratory's films no better than assuming none. In–Zn and In–Ga–Zn oxides read 0.45 to 0.75, and no oxide of Hf or Zr could be checked. Other temperatures are nearly unchecked, and the cold values can be much lower still, as Si₃N₄'s was at 100 K.", "at_300_k_w_per_m_k": 0.637, "along_x_y_and_z_at_300_k_w_per_m_k": [0.635, 0.633, 0.642], "by_temperature_w_per_m_k": {"100 K": 0.324, "150 K": 0.443, "200 K": 0.53, "250 K": 0.592, "300 K": 0.637, "400 K": 0.694, "500 K": 0.726, "600 K": 0.746}}, "dielectric_response": {"method": "Perturbation theory in r²SCAN+rVV10 by our DFT code, on a shifted 2×2×2 mesh, with the ions' part from the harmonic modes at Γ. One soft mode can dominate that part in a cell.", "known_error": "These weren't themselves checked against measurements. In 356 oxide cells both constants were a median 2% above those of a method in VASP, whose static constant erred by about 25% against measured oxides. That one was 1.6 to 1.8 times too high for five of nine films with much La or Zr, and only 0.4 to 0.6 of the four highest measured constants, those of Nb₂O₅, SrTa₂O₆, LaLuO₃ and a bismuth borate.", "electronic_dielectric_constant": 4.78, "static_dielectric_constant": 31.3, "mean_born_charges_e": {"Bi": 4.52, "Nb": 5.98, "O": -2.56}}, "run_times": ["r²SCAN+rVV10 relaxation, perturbation theory with a field and Allen–Feldman sums in our DFT code (100 atoms): 759 s on 16 vCPUs (AMD EPYC)."]}